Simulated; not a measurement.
{"formula": "GdCd4O(BO3)3", "space_group": "Cm", "property": "relaxed structure and ground state", "method": {"name": "r²SCAN0", "program": "dft", "in_general": "The crystal is relaxed with density functional theory in a plane-wave PAW code, using r²SCAN0, a hybrid of r²SCAN with a quarter of exact exchange, with spin. DFT starts from a learned potential's guess (PET-MAD or PET-OMat) where that lies near the starting structure, and from the starting structure too where the guess goes far. A few collinear magnetic orders are tried wherever a moment survives, and the relaxation keeps the starting symmetry unless such an order lowers it. All this is at 0 K, for perfectly ordered crystals, without zero-point energy, spin–orbit coupling, a Hubbard U or long-range dispersion forces. Here r²SCAN relaxes each crystal first and searches its magnetic orders. r²SCAN0 then relaxes it again on a coarser k-mesh, and its energy is corrected to the usual mesh by the change that r²SCAN shows between the two. In HSE06, where we tested it, that leaves an error of about 2 meV per atom in an insulator, and up to 20 in a metal. Where both functionals give a crystal no moments and a gap of over 0.15 eV, and r²SCAN shows that the coarser mesh displaces its structure, that is corrected in the same way."}, "structure": {"cell": {"a": 7.894, "b": 15.638, "c": 3.513, "beta": 100.16}, "sites": [["Gd", "2a", 0.0012, 0, -0.0052], ["Cd", "4b", 0.143, 0.3873, 0.3353], ["Cd", "4b", 0.2677, 0.1839, 0.6409], ["B", "2a", 0.3753, 0, 0.7082], ["B", "4b", 0.4575, 0.3034, 0.0909], ["O", "2a", 0.2012, 0, 0.5858], ["O", "2a", 0.8209, 0, 0.4207], ["O", "4b", 0.0968, 0.144, 0.0751], ["O", "4b", 0.2981, 0.3256, 0.8955], ["O", "4b", 0.4613, 0.0763, 0.7685], ["O", "4b", 0.4783, 0.2317, 0.3137]], "relaxed_in": "r²SCAN0", "starting_structure": "a measured one from the Crystallography Open Database", "before_relaxation": {"space_group": "Cm", "cell": {"a": 7.992, "b": 15.777, "c": 3.494, "beta": 100.22}, "sites": [["Gd", "2a", 0, 0, 0], ["Cd", "4b", 0.1487, 0.3878, 0.3389], ["Cd", "4b", 0.2664, 0.1782, 0.6449], ["B", "2a", 0.3818, 0, 0.7086], ["B", "4b", 0.4558, 0.3014, 0.0906], ["O", "2a", 0.2108, 0, 0.5966], ["O", "2a", 0.8248, 0, 0.4146], ["O", "4b", 0.094, 0.1472, 0.0786], ["O", "4b", 0.2939, 0.3209, 0.8846], ["O", "4b", 0.4627, 0.0771, 0.7616], ["O", "4b", 0.4752, 0.2303, 0.2996]]}}, "values": {"volume_Å3_per_atom": 11.86, "density_g_per_cm3": 6.22, "formation_energy_eV_per_atom": -2.26, "band_gap_eV": 4.87, "least_direct_gap_eV": 4.93, "magnetic_order": "antiferromagnetic", "net_spin_moment_μB_per_formula_unit": 0.0, "largest_atomic_spin_moment_μB": 6.88}, "measured": ["Measured at an unlisted temperature: a = 7.992 Å, b = 15.777 Å, c = 3.494 Å and β = 100.22° (Zou et al., Journal of Materials Chemistry, 2012; COD 7208618). The relaxed volume is 1.6% smaller. In the measured cell, the relaxed fractional coordinates put every atom within 0.10 Å of its measured place."], "notes_on_the_results": {"notes": ["Relaxed GdCd₄O(BO₃)₃: space group Cm, 18 atoms in the primitive cell, 11.86 Å³ per atom, 6.22 g/cm³", "Neighbours: Gd has 6 O at 2.24 to 2.38 Å [GdO₆ octahedron, angles 75 to 104°; 2 more O at 3.15 Å]. Cd1 has 6 O at 2.24 to 2.34 Å [CdO₆ octahedron, angles 79 to 102°]. Cd2 has 7 O (5 at 2.26 to 2.39 and 2 at 2.71 to 2.74 Å) [1 more O at 2.92 Å]. B1 and B2 have 3 O at 1.36 to 1.38 Å. O1 has 1 B at 1.37 Å and 2 Gd at 2.31 and 2.38 Å. O2 has 2 Gd at 2.24 and 2.25 Å and 2 Cd at 2.24 Å. O3 has 1 B at 1.38 Å, 2 Cd at 2.28 and 2.29 Å and 1 Gd at 2.38 Å. O4 and O5 have 1 B at 1.37 Å and 3 Cd at 2.26 to 2.39 Å. O6 has 1 B at 1.36 Å and 4 Cd (2 at 2.26 to 2.31 and 2 at 2.71 to 2.74 Å). The shortest Cd–B distance is 2.72 Å, Cd–Cd 3.44 Å, Gd–Gd 3.51 Å and Gd–Cd 3.71 Å.", "Formation energy: −2.260 eV per atom, from hcp Gd (space group P6_3/mmc, antiferromagnetic in the lowest state that our search found in r²SCAN0, unlike the real metal), hcp Cd (space group P6_3/mmc), α-rhombohedral B (space group R-3m) and O₂ molecules.", "Magnetism: antiferromagnetic, with no net moment. Spins are opposed in all of the Gd–Gd pairs at 3.51 Å. The spins form alternating (001) layers, 3.5 Å apart. The moments within atomic spheres, whose radii are about 0.4 of each atom's shortest bond and so grow with it, are Gd ±6.88 μB. r²SCAN searched the magnetic orders from six collinear starts, and its best with opposed spins was then relaxed in r²SCAN0, as were parallel spins. In r²SCAN0 it lies 1.1 meV per Gd below them. In r²SCAN itself, the best order with opposed spins lies 2.2 meV per Gd below parallel spins.", "r²SCAN had relaxed the crystal to 12.03 Å³ per atom.", "Band gap (r²SCAN0): 4.87 eV, indirect. The least direct gap is 4.93 eV. That is in the zone of the magnetic cell, which is twice as large as the crystal's primitive cell and folds its bands. On this structure r²SCAN's gap is 2.69 eV, and its least direct gap is 2.78 eV."]}, "run_times": {"this_calculation": ["r²SCAN single point, 6 runs (spin-polarised): from 11 s (18 atoms, 24 k-points) to 35 s (18 atoms, 48 k-points, light settings) on 4 vCPUs (AMD EPYC), summing to 1.9 min.", "r²SCAN single point, 9 runs (spin-polarised): from 9 s (36 atoms, 16 k-points, light settings) to 44 s (36 atoms, 96 k-points) on 16 vCPUs, summing to 3.4 min.", "r²SCAN relaxation (18 atoms, 48 k-points, spin-polarised, 6 steps): 37 s on 16 vCPUs (AMD EPYC).", "r²SCAN0 single point, 2 runs (spin-polarised): 53 s (18 atoms, 24 k-points) and 68 s (36 atoms, 12 k-points) on 16 vCPUs.", "PBEsol+U single point, 2 runs (spin-polarised): 7 s (18 atoms, 10 k-points) and 11 s (36 atoms, 6 k-points) on 4 vCPUs (AMD EPYC).", "r²SCAN0 single point, 2 runs (spin-polarised): 1.8 min (18 atoms, 24 k-points) and 4.0 min (36 atoms, 12 k-points) on 16 vCPUs (AMD EPYC).", "r²SCAN0 relaxation, 2 runs (spin-polarised, 6 steps): 2.3 min (36 atoms, 12 k-points) and 2.4 min (18 atoms, 24 k-points) on 16 vCPUs.", "r²SCAN single point with band energies, 3 runs (36 atoms, 96 k-points, spin-polarised): from 38 s (bands at 21 k-points) to 64 s (bands at 80 k-points) on 16 vCPUs, summing to 2.6 min.", "r²SCAN0 single point with band energies (36 atoms, 3×3×3 k-mesh, bands at 1 k-point, spin-polarised): 55 s on 32 vCPUs (AMD EPYC).", "Together these used 5.7 vCPU-hours."]}}